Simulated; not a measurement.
{"formula": "Ba4SrCl10", "space_group": "I4/m", "property": "electric field gradients and quadrupole couplings", "method": {"name": "r²SCAN+rVV10", "program": "dft", "known_error": "In our tests on 74 crystals, 83 quadrupole couplings of various elements lay typically 10% from the measured ones, and within 25% four times in five, though small ones can be far off."}, "notes": ["The gradients are for atoms at rest. Vzz is the tensor's principal value of largest size. A coupling is the size of eQVzz/h, for the isotope's tabulated quadrupole moment Q (Stone, IAEA, INDC(NDS)-0833, 2021). A site's number counts its element's sites in the structure's order.", "The remaining notes are on the crystal's structure and ground state.", "The gap of a halide in r²SCAN+rVV10 is typically 25 to 35% too narrow, by our tests."], "caution": "Some of these results are doubtful; see the notes after them.", "values": {"sites": {"Ba": {"Vzz_1e21_V_per_m2": 0.7, "asymmetry": 0.85, "isotope": "137Ba", "quadrupole_coupling_size_MHz": 4.01, "highest_NQR_line_MHz": 2.24}, "Sr": {"Vzz_1e21_V_per_m2": 0.018, "asymmetry": 0.0, "isotope": "87Sr", "quadrupole_coupling_size_MHz": 0.135, "highest_NQR_line_MHz": 0.022}, "Cl1": {"Vzz_1e21_V_per_m2": -0.21, "asymmetry": 0.0, "Vzz_axis": "along c", "isotope": "35Cl", "quadrupole_coupling_size_MHz": 0.409, "highest_NQR_line_MHz": 0.205}, "Cl2": {"Vzz_1e21_V_per_m2": 0.82, "asymmetry": 0.25, "Vzz_axis": "towards a neighbouring Sr", "isotope": "35Cl", "quadrupole_coupling_size_MHz": 1.62, "highest_NQR_line_MHz": 0.816}}}, "structure": {"cell": {"a": 11.42, "c": 7.226}, "sites": [["Ba", "8h", 0.2017, 0.3996, 0], ["Sr", "2a", 0, 0, 0], ["Cl", "4d", 0, 0.5, 0.25], ["Cl", "16i", 0.0979, 0.1951, 0.2435]], "relaxed_in": "r²SCAN+rVV10", "starting_structure": "a calculated one from the Alexandria database"}, "ground_state": {"method": "r²SCAN+rVV10", "program": "dft", "energy_above_hull_meV_per_atom": 21, "magnetic_order": "none"}, "notes_on_the_results": {"notes": ["By Löwdin's projections, Cl1's p orbital along the axis of Vzz holds 1.84 electrons, and the two across it 1.83 each on average; Cl2's p orbital along the axis of Vzz holds 1.84 electrons, and the two across it 1.84 each on average. These counts move charge from anions to cations, so they compare only between sites with like neighbours, and to about 0.03 electron. In our tests an imbalance of under 0.2 electron followed the gradient poorly.", "Where the asymmetry is near 1, Vzz's sign and axis say little."]}, "run_times": {"this_property": ["r²SCAN+rVV10 single point with electric field gradients (15 atoms, 96 k-points): 11 s on 16 vCPUs (Intel Xeon).", "r²SCAN+rVV10 single point (15 atoms, 96 k-points): 7 s on 16 vCPUs (AMD EPYC).", "Together these used 4.8 vCPU-minutes."]}}